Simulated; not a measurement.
{"film": "Ni", "face": "Ni(111)", "precursor": "Ni(CH2CHCH2)Cp", "co_reactants": ["NH3", "H2"], "abbreviations": {"CpH": "cyclopentadiene, C5H6", "Cp": "cyclopentadienyl, C5H5"}, "about": "A calculated cycle of thermal atomic layer deposition (ALD), in growth on one face of the film itself, so it says nothing of nucleation on another material. Its values are calculated, and use a measurement only where they say so. The precursor and the process may never have been tried, and volatility wasn't calculated. * marks an adsorbed species, (g) a gas and (s) a solid. Formulas show which atoms are joined, and no multiple bonds.", "caveat": "In rev-vdW-DF2's tests of this slab with Cl, CO and an adatom, a finer k-mesh than the energies' moved an energy of adsorption by up to 0.01 eV (0.8%), a wider cell (where the site was the same) by 0.007 eV (0.4%), and more held layers by 0.01 eV (0.6%), where the percentages are of those energies' mean size. r²SCAN+rVV10 makes the clean slab a stronger magnet than rev-vdW-DF2 does (0.81 μB an atom against 0.65), and can stand apart on it: counted from CH₄ and H₂, it puts a C atom 0.48 eV higher, against at most 0.13 on the pure metals without spin.", "series": ["Thermal ALD on Ni(111) with NH3 and then H2, in which the metal's precursor changes", "Thermal ALD on Ni(111) from Ni(CH2CHCH2)Cp, in which the co-reactant changes", "Thermal ALD from Ni(CH2CHCH2)Cp and NH3 and then H2, in which the film or its face changes"], "conditions": "Ni(CH2CHCH2)Cp at 10 Pa for 2 s, then NH3 at 100 Pa for 10 s, then H2 at 100 Pa for 10 s, each followed by 5 s in vacuum.", "method": {"slab": "The slab was cut from the crystal at rev-vdW-DF2's lattice (a = 3.497 Å), and is 6.1 Å thick, with its lowest 50% of atoms held. It's a magnet in rev-vdW-DF2, with up to 0.7 μB on an atom, and the learned potentials that proposed its structures take no spin.", "dft": "Plane-wave PAW DFT in our DFT code. Each adsorbed fragment and each step was calculated alone on a slab about 11 to 14 Å wide. Learned potentials proposed poses and paths, and rev-vdW-DF2 gave the structures and the adsorbates' harmonic vibrations. r²SCAN+rVV10, optB88-vdW and RPBE are single points on those. optB88-vdW is close kin to rev-vdW-DF2, so their agreement shows little. RPBE has no dispersion, and can leave a molecule unbound on those structures, which acts as a false barrier to its landing, so its kinetics means little for bulky precursors.", "network": "The steps were listed by rule: the loss of each ligand, the scissions of small fragments, chosen transfers of H and of ligands, and the ways to volatile products. A step outside that list may be faster. A metal complex or silane that any of our cycles doses is taken only in the pose in which it lands, even where a step makes it on the face. Some have a form that is lower by 0.2 to about 2 eV, so such a step can be far too slow. A larger ligand breaks down only by the one or two routes that a rough search with the learned potential PET-MAD found easiest, and takes H in one order. That choice matters: for one Ru precursor, adding other cycles' carbon fragments cut the growth 7 to 600 times, and the precursor's own deposition thousands of times.", "rates": "Harmonic transition-state theory, on the adsorbates' own modes less a saddle's lowest, with those under 50 cm⁻¹ raised to that, and ideal gases with their full entropy. There's no tunnelling, and equivalent paths count once. Diffusion and a molecule's landing in its adsorbed state are assumed to have no barrier. An atom joins or leaves a solid, with no barrier, as a bare adatom. On a flat face a lone one usually lies well above the solid, so the last ligand may leave more easily at a real step or island. A metal atom can also do so with one of the face's O, as at a kink, and in a further run with one halogen. Either can give etching, which may or may not be real. Where DFT's layers of a compound film's own elements, or of Al or Zn, gather into islands, atoms also pass straight between those and the solids, which can speed etching as well as growth, though a step's values are a lone adatom's. Other atoms first have to leave theirs.", "simulation": "Our own mean-field rate equations, with 15 sites a nm² and nothing fitted to measurements, ran from the clean face for up to 100 cycles. Residues can go on building up for thousands, so even a growth that isn't marked as still changing may later fall, or stop. By-products never return, one with a metal, Si or B but no C or H leaves no faster than its vapour pressure in that functional allows (where it isn't also a reactant, and the calculated solids and 100 Pa of O2 can make it up; RPBE's is often many powers of ten above the others', and can give false etching), and the face keeps its structure. In a cycle, residues stay on top and block the face, and a solid that their chemical potentials favour is only noted. The precursor was also run by itself, on the steps that all its cycles on this face share, and once more with its metal's carbides, nitrides, oxides and phosphides free to grow and one atomic layer of the film within reach. Any carbon of its own can also become graphite, with no barrier, in a third such run, and in no other. In those three its own O, and its N except on a nitride, are crowded as its other fragments are. No other solid has a surface of its own, so the model can miss the growth of an oxide that ends a real window. The cycles ended sooner only where they repeated exactly, or were very slow to integrate. Any others are marked as still changing if their deposit varied by over 5% plus 0.005 atoms a nm² in the last 30, unless they swing. A swing's mean can depend on the time steps. Bare foreign adatoms that are under 1e-20 a site name no solid, unless the face also holds islands of them, or bare carbon chains.", "crowding": "A fragment's binding weakens as in DFT's layers of it, or of one with the same two or more atoms other than H, and steeply beyond the densest, which a small cell can make too sharp for a large ligand. Any other, and NH3, is raised by the layer's spreading pressure times its van der Waals footprint, and if it's volatile by at most its binding. Any attraction in DFT's layers is left out, unless single atoms gather into islands. A gas with a calculated vapour pressure counts as volatile above 1e-4 Pa, a sharp switch that can itself start or stop the growth. Only this cycle's own layers lend their curves, so another cycle on this face may crowd the same fragment differently. A molecule that may lie on top of the layer takes almost no room, so one that evaporates slowly can pile up past a layer. A metal complex's saddle is raised as its reactants are, and any other by the mean of its two sides. There are no hydrogen bonds between unlike species, so NH3 and H2O are hindered too much. In 5678 of our rev-vdW-DF2 calculations of a fragment or a saddle in a layer of another, made after this rule was chosen, the mean rise was 0.52 eV, and 0.80 eV by this rule, whose mean error was 0.50 eV (77% of the rises' mean size). 40% of those layers were of O, CO, Cl or F, and 75% on pure metals. A full layer can jam, since a step's products need their whole size in it, which can give a false lack of growth. Growth can be very sensitive to those sizes: making one residue 7% smaller cut one cycle's a hundredfold, and giving fragments that differ only in H their own sizes, in place of one, moved some onsets by over 200 K, in several functionals alike. The model also assumes that H crowds only H, that bare metal atoms crowd only each other, that a co-reactant's own O, N, halogen, Si, B, Al or Zn species crowd only each other (but for O beside a halide or oxide precursor), and that all the rest crowd each other. In DFT's layers those groups do crowd each other. The assumption stands in for a real layer's defects and for reactions on top of it, so the groups' amounts can add up to more than a real face holds. One further run has a single group. Where a layer was calculated in two cells, and its lone fragment binds more strongly in the wider one than in the narrower, that gain is left out, as is any smaller repulsion."}, "checks_against_measurements": ["This model missed our pass mark against published processes (70% of each outcome right, and temperatures within 50 K, better than guessing their median and 75% in order). So did an earlier version, whose cases guided its changes. It ran at its own doses, on flat faces, and is fitted to no case, but wasn't built blind to any. Growth counted, self-limited or not, at any temperature that the paper tried, unless one foreign solid stayed favoured. The figures are rev-vdW-DF2's. Its new cases are too few for a pass. Of 6 processes that grew the metal, it grew it in 3, but all of those are just old cases with one more dose. In 6 that grew an oxide or a nitride, it grew no metal, but nothing else either. For 7 precursors, its temperatures of decomposition were a mean 219 K from the published ones (42% of the absolute temperature; +162 K with its sign), or 120 K (23%; +40 K) if their carbon can become graphite, against 85 K for guessing their median. Many of the published ones are only upper bounds, and one is disputed. On the old cases, which are no test of the changes, it grew the metal in 19 of the 24 that did (RPBE in 4, and rev-vdW-DF2 in 2 if every adsorbate crowds every other), and wrongly in 3 of the 11 that didn't. It was off by 78 K (16%; +58 K) in 18 lowest reported temperatures of growth, against 47 K for guessing, and by 267 K (50%; +255 K) in 8 of decomposition, or 126 K (24%; +37 K) with graphite, against 86 K. Temperatures outside 50 to 650 °C count as those ends, and without graphite 9 of the 15 precursors didn't decompose below 650 °C. Most of the processes that grew the metal burn the ligands of Ru, Rh or Ir, and none confirms the model's growth from a chloride, or of a silicide or an aluminide.", "The model also missed our pass mark on published processes for Co, Cu, Ni, Pt, W and four nitrides, with no silicide or aluminide among them. They were listed beforehand, but the model was then changed after runs on closely related cycles, and a few weren't calculated. In rev-vdW-DF2 it grew the metal in 13 of 15 that did (7 if every adsorbate crowds every other, and 4 in RPBE), though two of those were only a Cu precursor's own decomposition. The count stayed at 13 until more of nitrogen's steps were added, which made it 14, but that came after these results had been seen, so the gain is no test. It grew the metal in just 2 of 12 more that had been set aside as poorer tests. It grew a conducting nitride in 2 of 10 that did, and only from 450 °C. Of 28 that gave an oxide, another nitride or nothing, it wrongly grew the conductor in 11 (4 with that crowding), and nothing in 14. With O₂ or O₃ as the only co-reactant, all 12 processes of Co, Cu, Ni and W really gave oxides, but it gave the metal in 7. It was off by a mean 122 K (23% of the absolute temperature; +89 K with its sign) in 11 lowest reported temperatures of growth, most of all on the nitrides, against 79 K for guessing their median. In 11 temperatures of decomposition, many only bounds and none on Cu or Ni, it was off by 264 K (51%; +264 K), or 135 K (26%; +84 K) with graphite, against 66 K. Those figures count as 650 °C the 2 that didn't grow below that, and the 7 that didn't decompose (1 with graphite).", "Against the tabulated enthalpies of 26 whole reactions of 12 precursors (halides, carbonyls and RuO₄), for each molecule of precursor, the mean absolute error was 1.57 eV (47% of the mean size) in rev-vdW-DF2, 1.59 (47%) in r²SCAN+rVV10, 1.94 (57%) in optB88-vdW and 1.76 (52%) in RPBE. Every one was too far uphill in every method, so the methods' spread doesn't show this error. VASP repeated three of them in all but RPBE, and was a further 0.05 to 0.36 eV uphill (2% to 13% of the error). In rev-vdW-DF2, 93 differences between them of over 0.3 eV (5.1 on average) were 15% off, and 95% had the right sign. So rev-vdW-DF2 missed our pass mark (0.5 eV and 15%). For 3 that burn two precursors' ligands, the mean absolute error was 5.53 eV (8.9% of the mean size) in rev-vdW-DF2, 4.46 (7.1%) in r²SCAN+rVV10, 5.67 (9.1%) in optB88-vdW and 4.88 (7.8%) in RPBE. So rev-vdW-DF2 missed our pass mark (the same).", "Against 15 barriers of small molecules on Ru, Rh, Ir and NiAl, derived from measurements (three are those of functionals that match molecular beams, one of them RPBE), the mean absolute error was 0.41 eV (46% of the mean size) in rev-vdW-DF2, 0.50 (55%) in r²SCAN+rVV10, 0.35 (39%) in optB88-vdW and 0.16 (18%) in RPBE. On average rev-vdW-DF2 put the 7 from the gas 0.56 eV (77%) too low, the 5 splittings on the surface 0.29 eV (31%) too low and the 3 recombinations 0.28 eV (22%) too high. In rev-vdW-DF2, 29 differences between them of over 0.2 eV (0.87 on average) were 58% off, and 86% had the right sign. So rev-vdW-DF2 missed our pass mark (0.2 eV and 25%, with differences under 50% off and 85% right in sign). RPBE met it. Trends between faces are barely tested. No measured case had a halogen, a precursor or a large ligand, or was on Mo or a silicide.", "Against 9 binding energies of H, O and small molecules on Ru, Rh and Ir, derived from measurements, the mean absolute error was 0.33 eV (29% of the mean size) in rev-vdW-DF2, 0.49 (43%) in r²SCAN+rVV10, 0.33 (29%) in optB88-vdW and 0.29 (25%) in RPBE. In rev-vdW-DF2, all of them were too strong. RPBE's error is mostly that of NH₃ and two alkanes, which it binds too weakly or not at all. In rev-vdW-DF2, 7 differences between them of over 0.2 eV (0.61 on average) were 25% off, and 100% had the right sign. So rev-vdW-DF2 missed our pass mark (0.2 eV and 25%, with differences under 50% off and 85% right in sign). Trends between faces are barely tested. No measured case had a halogen, a precursor or a large ligand, or was on Mo or a compound."], "this_network": {"fragments": 74, "steps": {"with a saddle": 100, "with no saddle on their lowest proposed path": 1, "with an estimated top": 3}, "layers": 14}, "how_steps_are_given": "Each functional's list is the reaction energy and the barrier (electronic, in eV), and log10 of the rate constant per second at 200, 300 and 400 °C. All are for the bare face, and count from reactants that lie apart, so crowding changes them. A rate is the constant times each reactant's coverage, and a landing's is for one site at its dose's pressure. The bonds and the prefactor are rev-vdW-DF2's, and the prefactor goes with the electronic barrier at 300 °C. The lists of fastest steps rank only scissions, chosen transfers and desorption, and not additions or most other reverse steps, which may be faster.", "cycle": {"simulation": "rev-vdW-DF2's at 350 °C", "outcome": "self-limited growth", "its last cycle's balance for each Ni atom, to two figures, without traces but with side reactions, which an endless supply of gas can make huge": "Ni(CH2CHCH2)Cp(g) + 48 NH3(g) → Ni(s) + 8 HCN(g) + 74 H2(g) + 20 N2(g)", "route": "One closed route along that cycle's net flows, for one unit of Ni. Others run beside it, so its net reaction needn't be the balance. On balance this route takes up no H2.", "net": {"reaction": "Ni(CH2CHCH2)Cp(g) + 8 NH3(g) → Ni(s) + 8 HCN(g) + 13 H2(g)", "electronic energy, and free energy at 200, 300 and 400 °C with each gas at 1 bar, in eV": {"rev-vdW-DF2": [15.88, 5.36, 3.78, 2.17], "r²SCAN+rVV10": [17.78, 7.26, 5.68, 4.07], "optB88-vdW": [14.98, 4.46, 2.88, 1.27], "RPBE": [14.97, 4.46, 2.88, 1.27]}, "agreement": "The functionals agree on the sign at 300 °C, where they differ by up to 2.80 eV, or 74% of its mean size.", "by_other_methods": {"about": "Enthalpy at 298 K, partly from measurement. The gases and the solid's free atoms are in each method, in Gaussians, with rev-vdW-DF2's vibrations. The atoms condense by their elements' measured enthalpies of sublimation (CRC Handbook, 2000), and a compound forms from its elements in rev-vdW-DF2. It has no spin–orbit coupling, whose lowering of a heavy atom would put deposition further downhill. No rate or simulation uses it. Against the tabulated enthalpies of 12 reductions of gaseous halides and oxides by H₂, the mean absolute error was 0.46 eV (20% of the mean size) in ωB97M-V, 0.55 (23%) in ωB97M(2) and 0.35 (15%) in CCSD(T). So ωB97M-V missed our pass mark (0.5 eV and 15%). On the 26 reactions by which the slabs' methods were checked, the mean absolute error was 0.72 eV (21% of the mean size) in ωB97M-V, 0.85 (25%) in ωB97M(2) and 0.32 (9.4%) in CCSD(T). On the 3 that burn ligands, the mean absolute error was 1.68 eV (2.7% of the mean size) in ωB97M-V, 1.68 (2.7%) in ωB97M(2) and 0.32 (2.1%) in CCSD(T) (on the 1 that gave a value). No scored case had Rh or Ir. The double hybrid ωB97M(2) can break down on Ni and Co complexes: it gives 4.0 eV for Ni(CO)4 → Ni + 4 CO, over twice CCSD(T)'s 1.9. No scored case had Co.", "enthalpy_at_25_°C_eV": {"CCSD(T)": 12.62, "ωB97M-V": 12.72, "ωB97M(2)": 13.96}}}, "doses": [{"dose": "Ni(CH2CHCH2)Cp", "sum": "Ni(CH2CHCH2)Cp(g) → Ni(s) + 2 CCHCHC* + 3 H2(g)", "steps": [{"step": "Ni(CH2CHCH2)Cp(g) → Ni(CH2CHCH2)(Cp)*", "rev-vdW-DF2": [-1.08, 0.0, 3.8, 3.8, 3.7], "r²SCAN+rVV10": [-1.18, 0.0, 3.8, 3.8, 3.7], "optB88-vdW": [-1.03, 0.0, 3.8, 3.8, 3.7], "RPBE": [0.55, 0.55, -6.0, -4.9, -4.1]}, {"step": "Ni(CH2CHCH2)(Cp)* → Ni(cyclo[CCHCHCHCH])(CH2CHCH2)* + H*", "rev-vdW-DF2": [-1.73, 0.55, 8.1, 9.0, 9.6], "r²SCAN+rVV10": [-1.84, 0.5, 8.6, 9.3, 9.9], "optB88-vdW": [-1.71, 0.53, 8.3, 9.1, 9.7], "RPBE": [-1.18, 0.42, 9.5, 10.1, 10.6], "bonds_at_the_saddle": "C–H 1.65 Å", "log10_prefactor": 13.8}, {"step": "Ni(cyclo[CCHCHCHCH])(CH2CHCH2)* → Ni(CH2CHCH2)* + cyclo[CCHCHCHCH]*", "note": "Its lowest proposed path only rose, with no saddle, so the barrier is a lower bound for that path.", "rev-vdW-DF2": [0.91, 0.91, 4.4, 6.0, 7.1], "r²SCAN+rVV10": [1.04, 1.04, 3.0, 5.0, 6.4], "optB88-vdW": [0.88, 0.88, 4.7, 6.4, 7.4], "RPBE": [0.62, 0.69, 6.1, 7.3, 8.2], "log10_prefactor": 14.0}, {"step": "cyclo[CCHCHCHCH]* → CHCHCHCHC*", "rev-vdW-DF2": [-0.25, 0.58, 7.0, 8.0, 8.7], "r²SCAN+rVV10": [-0.37, 0.61, 6.7, 7.7, 8.5], "optB88-vdW": [-0.23, 0.65, 6.2, 7.4, 8.2], "RPBE": [-0.17, 0.7, 5.7, 6.9, 7.8], "bonds_at_the_saddle": "C–C 1.92 Å", "log10_prefactor": 13.1}, {"step": "CHCHCHCHC* → CHCCHCHC* + H*", "rev-vdW-DF2": [-0.28, 0.75, 6.7, 7.9, 8.8], "r²SCAN+rVV10": [-0.09, 0.98, 4.2, 5.9, 7.0], "optB88-vdW": [-0.24, 0.76, 6.6, 7.8, 8.6], "RPBE": [-0.29, 0.72, 7.0, 8.2, 9.0], "bonds_at_the_saddle": "C–H 1.52 Å", "log10_prefactor": 14.5}, {"step": "CHCCHCHC* → CCHCHC* + CH*", "rev-vdW-DF2": [0.39, 1.11, 1.4, 3.4, 4.8], "r²SCAN+rVV10": [0.41, 1.06, 1.9, 3.8, 5.2], "optB88-vdW": [0.43, 1.18, 0.7, 2.8, 4.3], "RPBE": [0.55, 1.32, -0.8, 1.6, 3.3], "bonds_at_the_saddle": "C–C 1.93 Å", "log10_prefactor": 13.2}, {"step": "Ni(CH2CHCH2)* → Ni* + CH2CHCH2*", "rev-vdW-DF2": [0.11, 0.42, 7.8, 8.5, 9.0], "r²SCAN+rVV10": [-0.05, 0.32, 8.9, 9.4, 9.8], "optB88-vdW": [0.26, 0.46, 7.4, 8.1, 8.7], "RPBE": [0.72, 0.9, 2.7, 4.3, 5.4], "bonds_at_the_saddle": "Ni–C 2.65 Å", "log10_prefactor": 12.2}, {"step": "CH2CHCH2* → CH2CHCH* + H*", "rev-vdW-DF2": [0.0, 0.55, 8.3, 9.1, 9.7], "r²SCAN+rVV10": [0.01, 0.59, 7.9, 8.8, 9.4], "optB88-vdW": [0.04, 0.6, 7.8, 8.7, 9.4], "RPBE": [0.07, 0.62, 7.5, 8.5, 9.2], "bonds_at_the_saddle": "C–H 1.75 Å", "log10_prefactor": 14.0}, {"step": "CH2CHCH* → CHCHCH* + H*", "rev-vdW-DF2": [-0.13, 0.45, 9.5, 10.1, 10.6], "r²SCAN+rVV10": [-0.06, 0.5, 8.9, 9.7, 10.3], "optB88-vdW": [-0.11, 0.49, 9.0, 9.8, 10.3], "RPBE": [-0.05, 0.51, 8.8, 9.6, 10.2], "bonds_at_the_saddle": "C–H 1.70 Å", "log10_prefactor": 14.1}, {"step": "CHCHCH* → C2H2* + CH*", "rev-vdW-DF2": [-0.28, 0.75, 5.2, 6.6, 7.6], "r²SCAN+rVV10": [-0.17, 0.81, 4.7, 6.1, 7.1], "optB88-vdW": [-0.23, 0.83, 4.5, 6.0, 7.0], "RPBE": [-0.25, 0.81, 4.7, 6.1, 7.2], "bonds_at_the_saddle": "C–C 1.98 Å", "log10_prefactor": 13.2}, {"step": "2 CH* → C2H2*", "rev-vdW-DF2": [-0.32, 0.75, 5.0, 6.5, 7.4], "r²SCAN+rVV10": [-0.52, 0.66, 6.0, 7.3, 8.1], "optB88-vdW": [-0.28, 0.78, 4.6, 6.1, 7.2], "RPBE": [-0.31, 0.78, 4.7, 6.2, 7.2], "bonds_at_the_saddle": "C–C 1.90 Å", "log10_prefactor": 13.0}, {"step": "C2H2* → CHC* + H*", "times": "2", "rev-vdW-DF2": [0.31, 1.13, 2.9, 4.8, 6.1], "r²SCAN+rVV10": [0.29, 1.13, 2.9, 4.8, 6.2], "optB88-vdW": [0.34, 1.17, 2.4, 4.4, 5.8], "RPBE": [0.39, 1.24, 1.7, 3.9, 5.3], "bonds_at_the_saddle": "C–H 1.77 Å", "log10_prefactor": 14.7}, {"step": "2 CHC* → CCHCHC*", "rev-vdW-DF2": [-0.29, 1.1, 1.1, 3.2, 4.6], "r²SCAN+rVV10": [-0.21, 1.11, 1.0, 3.1, 4.5], "optB88-vdW": [-0.34, 1.11, 1.0, 3.1, 4.6], "RPBE": [-0.37, 1.12, 0.9, 3.0, 4.5], "bonds_at_the_saddle": "C–C 1.98 Å", "log10_prefactor": 12.8}, {"step": "2 H* → H2*, with no saddle by assumption", "times": "3", "note": "Many starts of H2* fell apart as they relaxed on the learned potential PET-MAD, so the simulation lets it split and rejoin with no saddle, beside any path that has one. DFT didn't test that.", "reaction_energy_eV": {"rev-vdW-DF2": 0.82, "r²SCAN+rVV10": 0.85, "optB88-vdW": 0.79, "RPBE": 0.76}}, {"step": "H2* → H2(g)", "times": "3", "rev-vdW-DF2": [0.26, 0.26, 11.8, 12.2, 12.4], "r²SCAN+rVV10": [0.35, 0.35, 10.9, 11.4, 11.7], "optB88-vdW": [0.2, 0.2, 12.5, 12.7, 12.9], "RPBE": [0.0, 0.0, 13.0, 13.1, 13.1], "log10_prefactor": 14.4}, {"step": "Ni* → Ni(s)", "reaction_energy_eV": {"rev-vdW-DF2": -1.17, "r²SCAN+rVV10": -1.26, "optB88-vdW": -1.11, "RPBE": -1.05}}]}, {"dose": "NH3", "sum": "2 CCHCHC* + 8 NH3(g) → 8 HCN(g) + 10 H2(g)", "steps": [{"step": "CCHCHC* → 2 CHC*", "times": "2", "rev-vdW-DF2": [0.29, 1.38, -0.5, 2.0, 3.8], "r²SCAN+rVV10": [0.21, 1.32, 0.2, 2.5, 4.2], "optB88-vdW": [0.34, 1.45, -1.2, 1.4, 3.3], "RPBE": [0.37, 1.49, -1.6, 1.1, 3.0], "bonds_at_the_saddle": "C–C 1.98 Å", "log10_prefactor": 14.2}, {"step": "NH3(g) → NH3*", "times": "8", "rev-vdW-DF2": [-0.98, 0.0, 5.3, 5.2, 5.2], "r²SCAN+rVV10": [-1.05, 0.0, 5.3, 5.2, 5.2], "optB88-vdW": [-0.99, 0.0, 5.3, 5.2, 5.2], "RPBE": [0.0, 5.3, 5.2, 5.2]}, {"step": "CHC* → CH* + C*", "times": "4", "rev-vdW-DF2": [0.44, 1.3, -0.6, 1.7, 3.4], "r²SCAN+rVV10": [0.66, 1.51, -2.8, -0.1, 1.8], "optB88-vdW": [0.42, 1.31, -0.7, 1.6, 3.3], "RPBE": [0.5, 1.35, -1.1, 1.3, 3.1], "bonds_at_the_saddle": "C–C 1.96 Å", "log10_prefactor": 13.2}, {"step": "CH* → C* + H*", "times": "4", "rev-vdW-DF2": [0.43, 1.3, 0.7, 3.0, 4.5], "r²SCAN+rVV10": [0.42, 1.27, 1.0, 3.2, 4.7], "optB88-vdW": [0.48, 1.36, 0.1, 2.5, 4.1], "RPBE": [0.58, 1.43, -0.7, 1.8, 3.5], "bonds_at_the_saddle": "C–H 1.73 Å", "log10_prefactor": 14.4}, {"step": "NH3* + N* → NH2* + NH*", "times": "8", "rev-vdW-DF2": [-0.27, 0.93, 3.7, 5.1, 6.2], "r²SCAN+rVV10": [-0.42, 0.9, 4.0, 5.3, 6.3], "optB88-vdW": [-0.25, 0.94, 3.6, 5.1, 6.1], "RPBE": [-0.13, 0.98, 3.1, 4.7, 5.7], "bonds_at_the_saddle": "N–H 1.16 Å, N–H 1.55 Å", "log10_prefactor": 13.3}, {"step": "NH2* → NH* + H*", "times": "8", "rev-vdW-DF2": [-0.38, 0.74, 7.2, 8.2, 9.0], "r²SCAN+rVV10": [-0.31, 0.8, 6.5, 7.7, 8.5], "optB88-vdW": [-0.32, 0.82, 6.3, 7.5, 8.3], "RPBE": [-0.23, 0.87, 5.7, 7.0, 8.0], "bonds_at_the_saddle": "N–H 1.36 Å", "log10_prefactor": 14.7}, {"step": "NH* → H* + N*", "times": "16", "rev-vdW-DF2": [0.29, 1.37, 0.8, 3.1, 4.7], "r²SCAN+rVV10": [0.36, 1.47, -0.3, 2.2, 3.9], "optB88-vdW": [0.32, 1.43, 0.2, 2.6, 4.3], "RPBE": [0.35, 1.4, 0.5, 2.8, 4.4], "bonds_at_the_saddle": "N–H 1.39 Å", "log10_prefactor": 15.1}, {"step": "C* + N* → CN*", "times": "8", "rev-vdW-DF2": [-0.42, 1.44, -1.7, 1.0, 2.8], "r²SCAN+rVV10": [-0.78, 1.46, -1.9, 0.7, 2.6], "optB88-vdW": [-0.45, 1.45, -1.8, 0.9, 2.7], "RPBE": [-0.55, 1.4, -1.2, 1.3, 3.1], "bonds_at_the_saddle": "C–N 1.88 Å", "log10_prefactor": 13.6}, {"step": "CN* + H* → HCN*", "times": "8", "rev-vdW-DF2": [-0.07, 1.0, 3.3, 5.2, 6.5], "r²SCAN+rVV10": [0.06, 1.1, 2.3, 4.3, 5.7], "optB88-vdW": [-0.07, 1.02, 3.1, 5.0, 6.3], "RPBE": [-0.09, 1.0, 3.3, 5.2, 6.5], "bonds_at_the_saddle": "C–H 1.66 Å", "log10_prefactor": 13.9}, {"step": "HCN* → HCN(g)", "times": "8", "rev-vdW-DF2": [1.7, 1.7, -0.9, 2.2, 4.3], "r²SCAN+rVV10": [1.92, 1.92, -3.2, 0.3, 2.7], "optB88-vdW": [1.55, 1.55, 0.7, 3.5, 5.4], "RPBE": [0.83, 0.83, 8.3, 9.8, 10.8], "log10_prefactor": 17.1}, {"step": "2 H* → H2*, with no saddle by assumption", "times": "10", "values": "as above"}, {"step": "H2* → H2(g)", "times": "10", "values": "as above"}]}]}, "competing_reactions": {"fastest_steps_of_each_reactant_and_ligand": {"Ni(CH2CHCH2)(Cp)*": [{"step": "Ni(CH2CHCH2)(Cp)* → Ni(cyclo[CCHCHCHCH])(CH2CHCH2)* + H*", "values": "as above"}, {"step": "Ni(CH2CHCH2)(Cp)* → Ni(CH2CHCH2)* + (Cp)*", "rev-vdW-DF2": [-1.5, 8.1, 8.8, 9.3], "r²SCAN+rVV10": [-1.48, 0.52, 7.5, 8.3, 8.9], "optB88-vdW": [-1.55, 0.48, 8.0, 8.7, 9.2], "RPBE": [-1.3, 0.77, 4.9, 6.1, 7.0], "bonds_at_the_saddle": "Ni–C 1.99 Å", "log10_prefactor": 12.9}, {"step": "Ni(CH2CHCH2)(Cp)* → Ni(CH2CHCH)(Cp)* + H*", "rev-vdW-DF2": [-1.61, 0.55, 7.8, 8.6, 9.2], "r²SCAN+rVV10": [-1.85, 0.51, 8.2, 8.9, 9.5], "optB88-vdW": [-1.55, 0.55, 7.8, 8.6, 9.2], "RPBE": [-1.2, 0.4, 9.4, 9.9, 10.3], "bonds_at_the_saddle": "C–H 1.50 Å", "log10_prefactor": 13.4}, {"step": "Ni(CH2CHCH2)(Cp)* → Ni(CH2CHCH2)Cp(g)", "rev-vdW-DF2": [1.08, 1.08, 5.5, 7.4, 8.8], "r²SCAN+rVV10": [1.18, 1.18, 4.4, 6.5, 8.0], "optB88-vdW": [1.03, 1.03, 6.1, 7.9, 9.1], "RPBE": [-0.55, 0.0, 13.0, 13.1, 13.1], "log10_prefactor": 16.9}], "NH3*": [{"step": "NH3* → NH3(g)", "rev-vdW-DF2": [0.98, 0.98, 5.8, 7.3, 8.4], "r²SCAN+rVV10": [1.05, 1.05, 5.0, 6.7, 7.9], "optB88-vdW": [0.99, 0.99, 5.7, 7.3, 8.4], "RPBE": [11.1, 11.8, 12.2], "log10_prefactor": 15.9}, {"step": "NH3* + N* → NH2* + NH*", "values": "as above"}, {"step": "NH3* + NH* → 2 NH2*", "rev-vdW-DF2": [0.4, 1.18, 1.1, 3.0, 4.4], "r²SCAN+rVV10": [0.25, 1.05, 2.5, 4.2, 5.4], "optB88-vdW": [0.39, 1.19, 1.1, 3.0, 4.4], "RPBE": [0.45, 1.22, 0.8, 2.7, 4.1], "bonds_at_the_saddle": "N–H 1.16 Å, H–N 1.51 Å", "log10_prefactor": 13.4}, {"step": "NH3* → NH2* + H*", "rev-vdW-DF2": [0.02, 1.26, 0.5, 2.5, 4.0], "r²SCAN+rVV10": [-0.06, 1.28, 0.3, 2.4, 3.9], "optB88-vdW": [0.07, 1.32, -0.2, 2.0, 3.5], "RPBE": [0.22, 1.45, -1.5, 0.9, 2.6], "bonds_at_the_saddle": "N–H 1.50 Å", "log10_prefactor": 13.6}], "H2*": [{"step": "H2* → 2 H*", "rev-vdW-DF2": [-0.82, 0.07, 13.0, 13.1, 13.1], "r²SCAN+rVV10": [-0.85, 0.07, 13.0, 13.1, 13.1], "optB88-vdW": [-0.79, 0.1, 12.8, 12.9, 12.9], "RPBE": [-0.76, 0.09, 12.9, 13.0, 13.0], "bonds_at_the_saddle": "H–H 1.13 Å", "log10_prefactor": 13.7}, {"step": "H2* → H2(g)", "values": "as above"}], "CH2CHCH2*": [{"step": "CH2CHCH2* → CH2CHCH* + H*", "values": "as above"}], "(Cp)*": [{"step": "(Cp)* → CHCHCHCHCH*", "rev-vdW-DF2": [0.52, 0.9, 3.6, 5.2, 6.3], "r²SCAN+rVV10": [0.49, 0.91, 3.6, 5.1, 6.3], "optB88-vdW": [0.61, 0.97, 2.9, 4.6, 5.8], "RPBE": [0.7, 1.02, 2.4, 4.2, 5.4], "bonds_at_the_saddle": "C–C 2.04 Å", "log10_prefactor": 13.2}, {"step": "(Cp)* → cyclo[CCHCHCHCH]* + H*", "rev-vdW-DF2": [0.67, 1.19, 2.2, 4.2, 5.6], "r²SCAN+rVV10": [0.68, 1.25, 1.6, 3.7, 5.1], "optB88-vdW": [0.72, 1.24, 1.6, 3.7, 5.2], "RPBE": [0.74, 1.28, 1.2, 3.4, 4.9], "bonds_at_the_saddle": "C–H 1.89 Å", "log10_prefactor": 14.7}]}, "the_precursor_alone": {"about": "One dose and purge of the precursor on the clean face at 400 °C, in rev-vdW-DF2's simulation.", "gases_given_off_less_taken_up_per_nm2": {"H2(g)": 6.8, "Ni(CH2CHCH2)Cp(g)": -2.2, "C2H2(g)": 0.0097}, "left_on_each_nm2": {"CCHCHC*": 2.3, "CCHCCHC*": 0.99, "CHCCHC*": 0.78}, "one_of_its_routes": "Ni(CH2CHCH2)Cp(g) → Ni(s) + 2 CCHCHC* + 3 H2(g)", "steps": [{"step": "Ni(CH2CHCH2)Cp(g) → Ni(CH2CHCH2)(Cp)*", "values": "as above"}, {"step": "Ni(CH2CHCH2)(Cp)* → Ni(cyclo[CCHCHCHCH])(CH2CHCH2)* + H*", "values": "as above"}, {"step": "Ni(cyclo[CCHCHCHCH])(CH2CHCH2)* → Ni(CH2CHCH2)* + cyclo[CCHCHCHCH]*", "values": "as above"}, {"step": "cyclo[CCHCHCHCH]* → CHCHCHCHC*", "values": "as above"}, {"step": "CHCHCHCHC* → CHCCHCHC* + H*", "values": "as above"}, {"step": "CHCCHCHC* → CCHCHC* + CH*", "values": "as above"}, {"step": "Ni(CH2CHCH2)* → Ni* + CH2CHCH2*", "values": "as above"}, {"step": "CH2CHCH2* → CH2CHCH* + H*", "values": "as above"}, {"step": "CH2CHCH* → CHCHCH* + H*", "values": "as above"}, {"step": "CHCHCH* → C2H2* + CH*", "values": "as above"}, {"step": "2 CH* → C2H2*", "values": "as above"}, {"step": "C2H2* → CHC* + H*", "times": "2", "values": "as above"}, {"step": "2 CHC* → CCHCHC*", "values": "as above"}, {"step": "2 H* → H2*, with no saddle by assumption", "times": "3", "values": "as above"}, {"step": "H2* → H2(g)", "times": "3", "values": "as above"}, {"step": "Ni* → Ni(s)", "values": "as above"}]}, "by_thermodynamics": {"about": "Each reactant's most favourable overall reaction by itself or with the film, whatever its rate, among the calculated solids and this network's gases, by rev-vdW-DF2's free energy at 300 °C.", "Ni(CH2CHCH2)Cp": {"reaction": "Ni(CH2CHCH2)Cp(g) → Ni(s) + 11/2 C(s) + 5/2 CH4(g)", "electronic energy, and free energy at 200, 300 and 400 °C with each gas at 1 bar, in eV": {"rev-vdW-DF2": [-4.39, -5.11, -5.25, -5.38], "r²SCAN+rVV10": [-4.53, -5.25, -5.39, -5.52], "optB88-vdW": [-4.5, -5.22, -5.36, -5.49], "RPBE": [-3.59, -4.31, -4.45, -4.57]}, "agreement": "The functionals agree on the sign at 300 °C, where they differ by up to 0.94 eV, or 18% of its mean size."}, "NH3": {"reaction": "NH3(g) → 3/2 H2(g) + 1/2 N2(g)", "electronic energy, and free energy at 200, 300 and 400 °C with each gas at 1 bar, in eV": {"rev-vdW-DF2": [0.84, -0.01, -0.12, -0.24], "r²SCAN+rVV10": [0.99, 0.14, 0.03, -0.09], "optB88-vdW": [0.77, -0.08, -0.19, -0.31], "RPBE": [0.8, -0.05, -0.16, -0.28]}, "agreement": "The functionals disagree on the sign at 300 °C, where they differ by up to 0.22 eV, or 176% of its mean size."}, "H2": "none"}, "decomposition_in_the_gas": {"method": "Single points in Gaussian bases in our DFT code, on PBE0-D3(BJ) structures, for the single steps that a search with the learned potential OrbMol-v2 found likeliest. Saddles have transition-state theory's rates, and bonds that break without one a ceiling, from rejoining at every collision. The rates are for 10 Pa of the vapour in 100 Pa of N2, and are forward ones alone, so less is lost where the products rejoin. Surfaces, chains and routes of several steps aren't counted, and can be far faster. Against 5 measured rates of silanes' and aluminium alkyls' eliminations at high pressure, the rates were off by a mean factor of 18.1 in ωB97M-V, 19.8 in PBE0-D3(BJ) and 86.0 in r²SCAN-D4. As free-energy barriers, in ωB97M-V, 8 differences between them of over 0.2 eV (0.68 on average) were 29% off, and 100% had the right sign. So ωB97M-V missed our pass mark (tenfold, with differences under 50% off and 85% right in sign). No transition metal's rate was checked, nor the slowing at low pressure. These rates aren't in the simulation.", "Ni(CH2CHCH2)Cp": {"fastest_at_400_°C": "Ni(CH2CHCH2)Cp → NiHCp + CH2CCH2", "doubts": ["Some of these results are doubtful; see the notes after them."], "log10 of a ceiling on the calculated channels' forward rate per second at 200, 300 and 400 °C": {"ωB97M-V": [-7.3, -2.6, 0.7], "PBE0-D3(BJ)": [-8.6, -3.6, -0.2], "r²SCAN-D4": [-12.4, -6.8, -2.9], "ωB97M(2)": [-23.1, -15.6, -10.4], "CCSD(T)": [-15.0, -8.9, -4.7]}, "notes_on_the_results": {"doubts": ["The fastest channel, Ni(CH2CHCH2)Cp → NiHCp + CH2CCH2, needs a change of spin, so its real rate may be lower by many powers of ten.", "ωB97M-V's energy of Ni(CH2CHCH2)Cp → NiHCp + CH2CCH2 is 70 kJ/mol below CCSD(T)'s 337 (both electronic), so the main value is unsure.", "The energy of Ni(CH2CHCH2)Cp → NiHCp + CH2CCH2 by ωB97M(2) lies 97 kJ/mol outside the other functionals' 267 to 313 (all electronic). Either side may be wrong."]}}, "NH3": {"fastest_at_400_°C": "NH3 → NH2 + H", "log10 of a ceiling on the calculated channels' forward rate per second at 200, 300 and 400 °C": {"ωB97M-V": [-38.2, -29.6, -23.6], "PBE0-D3(BJ)": [-36.8, -28.6, -22.7], "r²SCAN-D4": [-36.3, -28.1, -22.3], "ωB97M(2)": [-38.4, -29.8, -23.8], "CCSD(T)": [-37.9, -29.4, -23.5]}}, "H2": {"fastest_at_400_°C": "H2 → 2 H", "log10 of a ceiling on the calculated channels' forward rate per second at 200, 300 and 400 °C": {"ωB97M-V": [-39.8, -31.6, -25.8], "PBE0-D3(BJ)": [-38.0, -30.1, -24.5], "r²SCAN-D4": [-39.4, -31.3, -25.6], "ωB97M(2)": [-39.8, -31.6, -25.8], "CCSD(T)": [-40.2, -31.9, -26.1]}}}}, "simulated_growth": {"about": "Simulated every 25 °C. Growth is the metal's atoms a nm² in the last cycle, and counts from 0.15. It's unlimited, as in chemical vapour deposition, if it's over 30 or if a dose of the precursor by itself still deposits over a quarter as much after 200 to 1,900 s of it, on the shared steps, which lack any traps or routes that this cycle's add. That deposit may then still be changing, by tenfold or more. What one reactant deposits otherwise is named at about that share, and etching is a net loss of the metal. Such rates assume an endless supply of gas. Self-limited growth needn't be saturated, since the cycle may clear the residues that stop a reactant by itself. A window is where growth is self-limited, the metal's share of the deposit is within 9 at.% of the film's, the precursor doesn't go on depositing with its residues, and no foreign solid is named. One is named only if it's favoured at the end of every dose (in unlimited growth, of the precursor's), among the elements and the incomplete set of compounds, nearly all binary, that were calculated. The face also has to hold over one atom a nm² of each of its foreign elements, even if only in whole ligands, so a solid may be favoured within a window too. Of several, the one that gains most for each of its atoms is named, though another may be more stable. All four functionals put every checked deposition from a halide, a carbonyl or RuO4 too far uphill, by about half of its enthalpy's mean size, so a lack of growth, or etching, may be false even where they agree.", "doubt": "The precursor's carbon has no sink in the model's main runs, so any that stays shuts the face, and limits the growth by assumption. A lack of deposition by the precursor alone, or a window's upper end, is therefore no sign that it's stable. In the other limit, if its carbon can also become graphite with no barrier, which may be too easy, the precursor alone first goes on depositing at 300 °C in rev-vdW-DF2. Only bare C atoms and chains become graphite, so any other fragments can jam the face, and delay that by over 100 K.", "rev-vdW-DF2": {"°C": [100, 150, 200, 250, 300, 350, 400], "Ni in a cycle": [0.086, 0.072, 0.15, 1.7, 2.1, 2.2, 2.2], "Ni from the precursor alone, with no sink for its carbon": [0, 0, 0, 0, 0, 0, 0], "Ni from the precursor alone, if its residues can form solids, and its carbon graphite, with no barrier": [0, 0, 0, 0, 3.8, 17, 400], "C left in broken ligands by its first dose": [12, 14, 16, 17, 17, 17, 17], "at_175_°C_where_the_cycles_give_no_growth": {"left_on_each_nm2": {"N*": 4.3, "CCHCHC*": 2.2, "CHCCHC*": 0.93, "CCHCCHC*": 0.58}, "most_limiting_step": "CpH* → CpH(g), in the dose and purge of H2. Its barrier on the bare face is 1.73 eV. Made ten times faster both ways, it raises the growth a few cycles later from 0.082 to 0.2, the most of 41 tried that pile up no residue. Over the last 20 of 200 more cycles the mean growth is 0.2 with that haste, and 0.082 without."}}, "r²SCAN+rVV10": {"°C": [100, 150, 200, 250, 300, 350, 400], "Ni in a cycle": [0.021, 0.5, 0.48, 2.1, 2.2, 2.2, 2.2], "Ni from the precursor alone, with no sink for its carbon": [0, 0, 0.013, 0, 0, 0, 0], "Ni from the precursor alone, if its residues can form solids, and its carbon graphite, with no barrier": [0, 0, 0.021, 2.8, 9.4, 28, 540], "C left in broken ligands by its first dose": [11, 12, 13, 17, 18, 18, 18], "at_125_°C_where_the_cycles_give_no_growth": {"left_on_each_nm2": {"NH*": 2.2, "Ni(cyclo[CCHCHCHCH])(CH2CHCH2)*": 1.4, "H*": 0.82, "CHCHCCHC*": 0.23}, "most_limiting_step": "cyclo[CCHCHCHCH]* → CHCHCHCHC*, in the dose and purge of NH3. Its barrier on the bare face is 0.61 eV. Made ten times faster both ways, it raises the growth a few cycles later from 0.14 to 0.46, the most of 30 tried that pile up no residue. Over the last 20 of 200 more cycles the mean growth is 0.45 with that haste, and 0.14 without."}}, "optB88-vdW": {"°C": [100, 150, 200, 250, 300, 350, 400], "Ni in a cycle": [0.063, 0.35, 0.34, 0.95, 2.1, 2.2, 2.2], "Ni from the precursor alone, with no sink for its carbon": [0, 0.0061, 0, 0, 0, 0, 0], "Ni from the precursor alone, if its residues can form solids, and its carbon graphite, with no barrier": [0, 0.0061, 0, 0, 2.7, 14, 260], "C left in broken ligands by its first dose": [12, 13, 16, 16, 17, 17, 17], "at_125_°C_where_the_cycles_give_no_growth": {"left_on_each_nm2": {"NH*": 4.6, "CCHCHC*": 1.6, "CCHCCHC*": 1.1, "CHCCHC*": 0.73}, "most_limiting_step": "CpH* → CpH(g), in the dose and purge of H2. Its barrier on the bare face is 1.64 eV. Made ten times faster both ways, it raises the growth a few cycles later from 0.12 to 0.27, the most of 26 tried that pile up no residue. Over the last 20 of 200 more cycles the mean growth is 0.33 with that haste, and 0.12 without."}}, "RPBE": {"outcomes": {"50 to 650 °C": "no growth of Ni"}, "°C": [100, 150, 200, 250, 300, 350, 400], "Ni in a cycle": [0, 0, 0, 0, 0, 0, 0], "Ni from the precursor alone, with no sink for its carbon": [0, 0, 0, 0, 0, 0, 0], "Ni from the precursor alone, if its residues can form solids, and its carbon graphite, with no barrier": [0, 0, 0, 0, 0, 0, 0], "C left in broken ligands by its first dose": [0, 0, 0, 0, 0, 0, 0], "at_400_°C_where_the_cycles_give_no_growth": {"left_on_each_nm2": {"N*": 0.092}, "most_limiting_step": "Ni(CH2CHCH2)(Cp)* → Ni(cyclo[CCHCHCHCH])(CH2CHCH2)* + H*, in the dose and purge of Ni(CH2CHCH2)Cp. Its barrier on the bare face is 0.42 eV. Made ten times faster both ways, it raises the growth a few cycles later from 1e-05 to 7.1e-05, the most of 45 tried that pile up no residue. Over the last 20 of 200 more cycles the mean growth is 7.1e-05 with that haste, and 1e-05 without."}}, "rev-vdW-DF2, if every adsorbate crowds every other": {"50 °C": "no growth of Ni, with solid C favoured", "75 to 250 °C": "self-limited growth, with solid C favoured", "275 to 600 °C": "self-limited growth", "625 to 650 °C": "unlimited growth, with solid C favoured"}}, "one_simulated_cycle": {"about": "Cycle 3 of rev-vdW-DF2's simulation at 350 °C, on each nm². Only the largest amounts are given.", "doses": [{"dose": "Ni(CH2CHCH2)Cp", "gases_given_off_less_taken_up": {"H2(g)": 6.7, "Ni(CH2CHCH2)Cp(g)": -2.2}, "left_after_its_purge": {"CCHCHC*": 2.9, "CHCCHC*": 0.76, "CCHCCHC*": 0.56, "N*": 0.48}}, {"dose": "NH3", "gases_given_off_less_taken_up": {"H2(g)": 160, "NH3(g)": -110, "N2(g)": 44, "HCN(g)": 17}, "left_after_its_purge": {"N*": 4.5, "CN*": 0.18}}, {"dose": "H2", "gases_given_off_less_taken_up": {"H2(g)": -6.0, "NH3(g)": 4.0, "HCN(g)": 0.18}, "left_after_its_purge": {"N*": 0.49}}]}, "simulated_window_up_to_400_°C": {"rev-vdW-DF2": "275 to 400 °C", "r²SCAN+rVV10": "250 to 400 °C", "optB88-vdW": "275 to 400 °C", "RPBE": "none", "agreement": "The functionals disagree on whether there is one.", "rev-vdW-DF2, if every adsorbate crowds every other": "275 to 400 °C", "what the precursor's own deposition leaves of each window if its carbon can also become graphite with no barrier": {"rev-vdW-DF2": "275 °C", "r²SCAN+rVV10": "275 °C", "optB88-vdW": "275 °C"}, "caveat": "Within rev-vdW-DF2's window, a long dose of the precursor by itself favours solid C. It might go on decomposing on that solid, which the model can't show, so a real window may end far lower.", "solids_within_a_cycle": "At 350 °C rev-vdW-DF2 favours solid C after Ni(CH2CHCH2)Cp, by 1.00 eV an atom; and Ni3N (which is unstable to its elements at 300 °C, and so stands for an impure film) after NH3, by 0.05 eV an atom. The model keeps such atoms on top, for another dose to remove, so a real film may be less pure, or that solid.", "self-limited growth, without the window's other conditions": {"rev-vdW-DF2": "200 to 400 °C", "r²SCAN+rVV10": "150 to 400 °C", "optB88-vdW": "150 to 400 °C", "RPBE": "none"}}}